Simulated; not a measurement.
{"formula": "Cu2InGaTe2Se2", "space_group": "C2", "property": "Bader charges", "method": {"name": "r²SCAN+rVV10, with Bader's analysis of the density", "program": "our DFT code", "known_error": "In our tests on over 100 crystals, our DFT code's and VASP's mean charges of an element differed by 0.01 e in the median, and by about 0.3 e at most, in perchlorates, where our DFT code's match a calculation with all the electrons."}, "notes": ["A Bader charge is not an oxidation state: in a salt it's usually smaller, and in an alloy it also counts how the atoms share the space.", "Our own script averages the atoms' charges, and gives any maximum of the density on a bond between two like atoms of a non-metal or metalloid to those atoms.", "The values leave out spin–orbit coupling.", "The remaining notes are on the crystal's structure and ground state.", "The ground state's two gaps alone don't show whether spin–orbit coupling has inverted the bands.", "r²SCAN+rVV10 puts Cu's and Ag's filled d levels too high, so such a compound's gap is typically 0.6 to 1.1 eV too narrow, and can close.", "With spin–orbit coupling a gap in r²SCAN+rVV10 is usually too narrow, unless the bands are inverted, so it needn't be nearer the real one than the gap without."], "values": {"mean_charges_e": {"Cu": 0.32, "In": 0.95, "Ga": 0.86, "Te": -0.47, "Se": -0.75}, "mean_basin_volumes_Å3": {"Cu": 16.2, "In": 22.4, "Ga": 16.6, "Te": 36.3, "Se": 30.2}}, "structure": {"cell": {"a": 8.336, "b": 11.744, "c": 5.893, "beta": 134.89}, "sites": [["Cu", "2a", 0, 0, 0], ["Cu", "2b", 0, 0.2748, 0.5], ["In", "2a", 0, 0.5055, 0], ["Ga", "2b", 0, 0.769, 0.5], ["Te", "4c", 0.2236, 0.1433, 0.9858], ["Se", "4c", 0.2354, 0.8826, 0.4725]], "relaxed_in": "r²SCAN+rVV10", "starting_structure": "a calculated one from the Materials Project"}, "ground_state": {"method": "r²SCAN+rVV10", "program": "our DFT code", "energy_above_hull_meV_per_atom": 34, "magnetic_order": "none"}, "run_times": {"this_property": ["Our DFT code, r²SCAN+rVV10 single point with Bader charges (8 atoms, 200 k-points): 52 s on 4 vCPUs (AMD EPYC)."]}}